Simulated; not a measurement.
{"formula": "YFe3", "space_group": "P6_3/mmc", "property": "electric field gradients and quadrupole couplings", "method": {"name": "r²SCAN", "program": "dft", "known_error": "In our tests on 74 crystals, none a known magnet or with a U, 83 quadrupole couplings lay typically 10% from the measured ones, but small ones can be far off, and in four salts with nearly degenerate d orbitals Fe's Mössbauer splittings were mostly 1.6 to 3 times too large."}, "notes": ["The gradients are for atoms at rest. Vzz is the tensor's principal value of largest size. A site's number counts its element's sites in the structure's order.", "The gradients are those of the magnetic state, whose order, uneven filling of the orbitals or slight distortion can give a site a gradient or an asymmetry that the structure's symmetry forbids. Where it makes a site's atoms differ, the largest is given.", "The remaining notes are on the crystal's structure and ground state.", "r²SCAN puts the magnetic metals Cr, Fe and Co too low in energy beside many of their compounds, so one that has been made can seem unstable, most of all where that element is among its competing phases.", "r²SCAN can give a metal moments that are too large, or that the real one lacks, and can choose the wrong order."], "caution": "Some of these results are doubtful; see the notes after them.", "values": {"sites": {"Y1": {"Vzz_1e21_V_per_m2": 6.72, "asymmetry": 0.0}, "Y2": {"Vzz_1e21_V_per_m2": 0.71, "asymmetry": 0.0}, "Fe1": {"Vzz_1e21_V_per_m2": -5.5, "asymmetry": 0.0, "Vzz_axis": "along c"}, "Fe2": {"Vzz_1e21_V_per_m2": -6.6, "asymmetry": 0.0, "Vzz_axis": "along c"}, "Fe3": {"Vzz_1e21_V_per_m2": -6.81, "asymmetry": 0.0, "Vzz_axis": "along c"}, "Fe4": {"Vzz_1e21_V_per_m2": -5.4, "asymmetry": 0.4, "Vzz_axis": "at 65° to its shortest bond (to Fe)"}}}, "structure": {"cell": {"a": 5.187, "c": 16.257}, "sites": [["Y", "2c", "1/3", "2/3", 0.25], ["Y", "4f", "1/3", "2/3", 0.0368], ["Fe", "2a", 0, 0, 0], ["Fe", "2b", 0, 0, 0.25], ["Fe", "2d", "1/3", "2/3", 0.75], ["Fe", "12k", 0.1655, 0.331, 0.6298]], "relaxed_in": "r²SCAN", "starting_structure": "a calculated one from the Materials Project"}, "ground_state": {"method": "r²SCAN", "program": "dft", "energy_above_hull_meV_per_atom": 28, "magnetic_order": "ferrimagnetic"}, "notes_on_the_results": {"notes": ["By Löwdin's projections, Fe1's d orbitals hold 6.78 electrons, and dxy + dx²−y² − (dxz + dyz)/2 − dz² is −0.03, with z along the axis of Vzz; Fe2's d orbitals hold 6.79 electrons, and dxy + dx²−y² − (dxz + dyz)/2 − dz² is −0.17, with z along the axis of Vzz; Fe3's d orbitals hold 6.79 electrons, and dxy + dx²−y² − (dxz + dyz)/2 − dz² is −0.16, with z along the axis of Vzz. These counts move charge from anions to cations, so they compare only between sites with like neighbours, and to about 0.03 electron. A positive imbalance makes Vzz more positive, but uneven p orbitals, which aren't counted, often outweigh it.", "At Y1 and Y2, a coarser mesh of k-points may change the gradient by up to a quarter, or by 0.04 × 10²¹ V/m² where it is small."]}, "run_times": {"this_property": ["r²SCAN single point with electric field gradients, 2 runs (24 atoms, spin-polarised): 58 s (300 k-points) and 1.8 min (576 k-points) on 16 vCPUs (AMD EPYC).", "r²SCAN single point (24 atoms, 300 k-points, spin-polarised): 85 s on 16 vCPUs (AMD EPYC).", "Together these used 67 vCPU-minutes."]}}